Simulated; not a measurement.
{"material": "amorphous Hf₀.₅Ti₀.₅O₁.₇₁N₀.₁₉ on Ga₂AsSb", "family": "amorphous insulators on silicon, germanium and other cubic channels", "design": {"channel": "Ga2AsSb", "host": "Ti", "guest": "Hf", "share": 0.5, "nitrogen": 0.1}, "what": "one periodic stack of amorphous Hf₀.₅Ti₀.₅O₁.₇₁N₀.₁₉ and Ga₂AsSb(001), with two interfaces", "formula": "Ga48Hf24Ti24As20N10O93Sb20", "method": "A stack is periodic, with two abrupt interfaces on Ga₂AsSb(001), and has no native oxide, interlayer, hydrogen or fixed charge. Both of the channel's faces end in Ga. The insulator has just enough extra anions to take the electrons of the faces' cut bonds. The channel is an unstrained, ordered cell of eight atoms, and not a random alloy. The insulator was melted and quenched between the faces by the learned potential PET-MAD, with every mass set to 25 u, under restraints that keep the channel whole, its back bonds free of anions, the anions apart and the film unpolarised. Then r²SCAN relaxed it for up to about eight steps at one k-point, with the channel's inner planes held, and lined up the two sides by the potentials at their atoms. The insulator's edges are medians over 6 cells of the glass alone, which PET-MAD quenched and r²SCAN relaxed. They are from PBE0 with 1/ε∞ of exact exchange, in one snapshot of PET-MAD's zero-point and 300 K vibrations. The channel's edges are HSE06's at r²SCAN's lattice, with the valence edge raised as spin–orbit coupling raises r²SCAN's. The code is our DFT code, but for the channel's lattice and spin–orbit shift and the glass's ε∞, which are VASP's.", "check_against_measurements": {"summary": "This method failed its check, against internal photoemission from one group on 12 channels and photoemission from seven groups on silicon. Between channels, a change in the insulator's conduction edge over the channel's valence edge was 0.68 eV off (root mean square), where 0.5 was allowed and predicting no change gives 0.70. A change of insulator was 0.69 eV off for electrons, against 0.64, and 0.87 for holes, against 0.92. Without silica, both were about twice as far off as predicting no change. Against internal photoemission, the conduction edges of insulators other than silica lay 0.5 eV too low on silicon, on average, and 0.5 eV too high on germanium. Barriers for holes were 0.7 eV too high on average, and Al₂O₃'s and HfO₂'s on silicon 0.9 to 2.3 eV too high. Nine of the alloy channels weren't compared, SiGe among them. The channel's gap, which the barrier for electrons subtracts, is unchecked, as are the density, the permittivity and the bonds.", "properties": {}}, "caveats": ["The potential feels no long-range field, and it sets where the ions near the interface end up, and so the interface's dipole. Melting eight pairs again in r²SCAN moved their mean barriers by up to 0.7 eV, and the standard errors leave that out.", "A stack has a gap if r²SCAN gives it over 0.3 eV at its one k-point. The others are averaged in, and the mean is unsound if they are the majority.", "By our own rule, a cell is partly crystallised if its cations' strongest Bragg peak is over half a perfect crystal's. Glassy ones have 0.15 to 0.4 of it, and some lie between.", "The hybrid's gaps of these glasses can miss those of real films by about 2 eV either way. Silica's is 9.9 eV against a measured 8.9 (Afanas'ev and Stesmans, 2000)."], "this_stack": {"electron_barrier_ev": 1.256, "hole_barrier_ev": 2.643, "r2scan_gap_at_one_k_point_ev": 1.017}, "mean_of_all_stacks": {"electron_barrier_ev": 1.324, "hole_barrier_ev": 2.575, "percent_with_a_gap": 100.0}, "partly_crystallised": false, "strongest_bragg_peak_of_the_cations": 0.191, "mean_atom_of_the_channel_faces": {"bonds_to_insulator_anions": 2.125, "bonds_to_insulator_cations": 0.062, "bonds_along_the_face": 0.0, "share_with_under_four_bonds": 0.0}, "largest_force_left_ev_angstrom": 0.293, "quench_ps": 14.7, "structure_from_learned_potential": {"lattice_angstrom": [[11.814, 0.0, 0.0], [0.0, 11.814, 0.0], [0.0, 0.0, 30.632]], "sites_fractional": [["Ga", 0.9886, 0.973, 0.4808], ["Ga", 0.2646, 0.2969, 0.4752], ["Ga", 0.9557, 0.5404, 0.5252], ["Ga", 0.2936, 0.7879, 0.4883], ["Ga", 0.5015, 0.0105, 0.4814], ["Ga", 0.7163, 0.2225, 0.4882], ["Ga", 0.5041, 0.4714, 0.4894], ["Ga", 0.7623, 0.7655, 0.4606], ["As", 0.1207, 0.397, 0.4326], ["Sb", 0.3621, 0.1268, 0.4339], ["As", 0.1367, 0.872, 0.4376], ["Sb", 0.383, 0.6212, 0.441], ["As", 0.6275, 0.368, 0.4365], ["Sb", 0.8782, 0.1317, 0.438], ["As", 0.6165, 0.8857, 0.4301], ["Sb", 0.8959, 0.5965, 0.4389], ["Ga", 0.018, 0.2574, 0.3876], ["Ga", 0.236, 0.998, 0.3853], ["Ga", 0.0157, 0.7447, 0.3892], ["Ga", 0.2427, 0.5047, 0.3858], ["Ga", 0.5075, 0.2484, 0.3872], ["Ga", 0.7462, 0.0086, 0.3862], ["Ga", 0.5051, 0.7465, 0.3866], ["Ga", 0.7409, 0.4937, 0.388], ["As", 0.125, 0.125, 0.3374], ["Sb", 0.375, 0.375, 0.3374], ["As", 0.125, 0.625, 0.3374], ["Sb", 0.375, 0.875, 0.3374], ["As", 0.625, 0.125, 0.3374], ["Sb", 0.875, 0.375, 0.3374], ["As", 0.625, 0.625, 0.3374], ["Sb", 0.875, 0.875, 0.3374], ["Ga", 0.0087, 0.0, 0.2892], ["Ga", 0.2413, 0.25, 0.2892], ["Ga", 0.0087, 0.5, 0.2892], ["Ga", 0.2413, 0.75, 0.2892], ["Ga", 0.5087, 0.0, 0.2892], ["Ga", 0.7413, 0.25, 0.2892], ["Ga", 0.5087, 0.5, 0.2892], ["Ga", 0.7413, 0.75, 0.2892], ["As", 0.125, 0.375, 0.241], ["Sb", 0.375, 0.125, 0.241], ["As", 0.125, 0.875, 0.241], ["Sb", 0.375, 0.625, 0.241], ["As", 0.625, 0.375, 0.241], ["Sb", 0.875, 0.125, 0.241], ["As", 0.625, 0.875, 0.241], ["Sb", 0.875, 0.625, 0.241], ["Ga", 0.0087, 0.25, 0.1928], ["Ga", 0.2413, 0.0, 0.1928], ["Ga", 0.0087, 0.75, 0.1928], ["Ga", 0.2413, 0.5, 0.1928], ["Ga", 0.5087, 0.25, 0.1928], ["Ga", 0.7413, 0.0, 0.1928], ["Ga", 0.5087, 0.75, 0.1928], ["Ga", 0.7413, 0.5, 0.1928], ["As", 0.125, 0.125, 0.1446], ["Sb", 0.375, 0.375, 0.1446], ["As", 0.125, 0.625, 0.1446], ["Sb", 0.375, 0.875, 0.1446], ["As", 0.625, 0.125, 0.1446], ["Sb", 0.875, 0.375, 0.1446], ["As", 0.625, 0.625, 0.1446], ["Sb", 0.875, 0.875, 0.1446], ["Ga", 0.0104, 0.9993, 0.0957], ["Ga", 0.2466, 0.2448, 0.095], ["Ga", 0.0086, 0.5049, 0.0977], ["Ga", 0.2434, 0.7471, 0.0957], ["Ga", 0.506, 0.0073, 0.0957], ["Ga", 0.7409, 0.2467, 0.096], ["Ga", 0.5125, 0.5013, 0.0971], ["Ga", 0.7387, 0.7502, 0.0974], ["As", 0.1248, 0.3755, 0.0512], ["Sb", 0.3828, 0.1326, 0.0407], ["As", 0.1284, 0.8755, 0.0472], ["Sb", 0.3846, 0.6264, 0.048], ["As", 0.6356, 0.3875, 0.0496], ["Sb", 0.8648, 0.1101, 0.0478], ["As", 0.6265, 0.8793, 0.0526], ["Sb", 0.8847, 0.6381, 0.0491], ["Ga", 0.9773, 0.2747, 0.0114], ["Ga", 0.2638, 0.973, 0.9993], ["Ga", 0.0315, 0.7378, 0.9965], ["Ga", 0.2356, 0.5075, 0.0062], ["Ga", 0.5315, 0.2682, 0.9984], ["Ga", 0.7402, 0.9761, 0.9919], ["Ga", 0.4893, 0.7885, 0.0042], ["Ga", 0.7867, 0.4856, 0.0026], ["O", 0.9949, 0.2133, 0.9566], ["O", 0.7863, 0.2669, 0.5385], ["O", 0.3479, 0.1662, 0.8106], ["O", 0.7813, 0.2739, 0.6512], ["O", 0.5221, 0.8759, 0.8887], ["O", 0.236, 0.372, 0.8533], ["O", 0.4579, 0.338, 0.9515], ["O", 0.8708, 0.5961, 0.7684], ["O", 0.7922, 0.075, 0.938], ["O", 0.5761, 0.7467, 0.5898], ["Ti", 0.8761, 0.5157, 0.9055], ["Ti", 0.3748, 0.3252, 0.8148], ["O", 0.1454, 0.3937, 0.7604], ["O", 0.2318, 0.9086, 0.6842], ["Ti", 0.8661, 0.9464, 0.9105], ["O", 0.0399, 0.5415, 0.7156], ["O", 0.6762, 0.1597, 0.7425], ["O", 0.3109, 0.7093, 0.6548], ["Hf", 0.798, 0.0283, 0.7419], ["Hf", 0.3015, 0.242, 0.647], ["Hf", 0.9644, 0.2097, 0.6531], ["N", 0.259, 0.7772, 0.9124], ["O", 0.2153, 0.9975, 0.9389], ["O", 0.3043, 0.5088, 0.7053], ["O", 0.4088, 0.3772, 0.6542], ["O", 0.6289, 0.562, 0.8165], ["O", 0.7847, 0.3885, 0.9003], ["O", 0.3856, 0.1009, 0.6586], ["Ti", 0.1718, 0.7746, 0.6701], ["O", 0.3202, 0.6795, 0.783], ["O", 0.1194, 0.1733, 0.7724], ["Hf", 0.3044, 0.5338, 0.6419], ["Ti", 0.3786, 0.969, 0.6863], ["O", 0.8792, 0.2721, 0.769], ["O", 0.3413, 0.491, 0.5772], ["Hf", 0.3734, 0.9422, 0.9114], ["O", 0.3071, 0.2764, 0.7175], ["O", 0.4362, 0.6465, 0.8515], ["O", 0.746, 0.7251, 0.5201], ["Ti", 0.3694, 0.9594, 0.5709], ["O", 0.2641, 0.4941, 0.946], ["O", 0.1741, 0.2998, 0.5248], ["O", 0.669, 0.4926, 0.6196], ["O", 0.6813, 0.212, 0.8773], ["O", 0.5021, 0.8598, 0.6955], ["O", 0.7439, 0.7853, 0.79], ["Hf", 0.6174, 0.8722, 0.8284], ["Ti", 0.4664, 0.6051, 0.786], ["O", 0.2202, 0.2351, 0.9315], ["O", 0.1405, 0.1951, 0.6698], ["Hf", 0.9816, 0.1907, 0.8136], ["N", 0.676, 0.7304, 0.8711], ["N", 0.809, 0.7723, 0.6048], ["O", 0.8605, 0.8747, 0.4835], ["O", 0.9406, 0.186, 0.8788], ["O", 0.3307, 0.2641, 0.5829], ["O", 0.9117, 0.0355, 0.7917], ["O", 0.2378, 0.735, 0.5427], ["O", 0.3204, 0.9288, 0.8466], ["O", 0.8587, 0.5743, 0.6596], ["Ti", 0.1261, 0.6782, 0.5737], ["Hf", 0.3161, 0.3566, 0.9144], ["O", 0.7283, 0.9487, 0.8743], ["N", 0.0444, 0.7476, 0.9345], ["O", 0.228, 0.0156, 0.5776], ["Ti", 0.1777, 0.6461, 0.9265], ["O", 0.0012, 0.3678, 0.8249], ["N", 0.5747, 0.311, 0.5788], ["O", 0.0069, 0.9854, 0.9354], ["O", 0.6135, 0.3601, 0.7003], ["O", 0.1312, 0.6067, 0.6337], ["O", 0.9919, 0.6967, 0.5423], ["O", 0.65, 0.2407, 0.9577], ["N", 0.9999, 0.9527, 0.5423], ["Ti", 0.1015, 0.8659, 0.9038], ["O", 0.5304, 0.7657, 0.7843], ["Ti", 0.8221, 0.7452, 0.6612], ["Hf", 0.6357, 0.8096, 0.7316], ["Hf", 0.7699, 0.3584, 0.5897], ["O", 0.4096, 0.0254, 0.7417], ["O", 0.7796, 0.8873, 0.7047], ["Hf", 0.4482, 0.3972, 0.7219], ["O", 0.8608, 0.6011, 0.8574], ["O", 0.9968, 0.0704, 0.621], ["O", 0.801, 0.8522, 0.9524], ["Hf", 0.8351, 0.2393, 0.9278], ["Ti", 0.4745, 0.2305, 0.5475], ["N", 0.5663, 0.5314, 0.5418], ["Ti", 0.2364, 0.0468, 0.8131], ["O", 0.9515, 0.8916, 0.866], ["Ti", 0.6515, 0.8152, 0.9245], ["O", 0.8708, 0.1357, 0.7009], ["N", 0.373, 0.4671, 0.7842], ["O", 0.9748, 0.7614, 0.6863], ["O", 0.034, 0.4887, 0.9026], ["Ti", 0.031, 0.9145, 0.81], ["O", 0.5805, 0.1448, 0.504], ["O", 0.4079, 0.8906, 0.6223], ["O", 0.4072, 0.3427, 0.5051], ["O", 0.0084, 0.3421, 0.6987], ["O", 0.1588, 0.9498, 0.7785], ["O", 0.4477, 0.0908, 0.9141], ["Hf", 0.6882, 0.5208, 0.6856], ["Hf", 0.215, 0.5567, 0.7566], ["O", 0.1556, 0.7109, 0.7277], ["O", 0.4745, 0.5749, 0.6387], ["Ti", 0.2205, 0.3895, 0.567], ["Hf", 0.5972, 0.3427, 0.9062], ["Hf", 0.0083, 0.4847, 0.6532], ["O", 0.6414, 0.9645, 0.7674], ["O", 0.5939, 0.5077, 0.9133], ["Hf", 0.9583, 0.4322, 0.7612], ["N", 0.1165, 0.0698, 0.8506], ["O", 0.4561, 0.0776, 0.5654], ["Hf", 0.8824, 0.8224, 0.5473], ["Hf", 0.52, 0.1117, 0.7764], ["O", 0.8305, 0.5093, 0.5601], ["O", 0.9462, 0.3558, 0.6142], ["O", 0.1463, 0.6285, 0.9908], ["O", 0.3871, 0.8885, 0.9781], ["O", 0.3965, 0.8999, 0.5126], ["Ti", 0.7706, 0.6454, 0.813], ["Ti", 0.9962, 0.6941, 0.7383], ["O", 0.5722, 0.7255, 0.9588], ["O", 0.6134, 0.9633, 0.9556], ["O", 0.4534, 0.3407, 0.8667], ["N", 0.6683, 0.6961, 0.6816], ["O", 0.2053, 0.5987, 0.8676], ["Ti", 0.0843, 0.9712, 0.591], ["O", 0.078, 0.5644, 0.8], ["O", 0.0997, 0.5179, 0.5544], ["O", 0.125, 0.81, 0.8438], ["Hf", 0.2827, 0.7467, 0.8447], ["O", 0.1836, 0.3946, 0.6285], ["Hf", 0.4931, 0.7454, 0.6433], ["Ti", 0.1541, 0.2652, 0.7272], ["Hf", 0.69, 0.6362, 0.5697], ["O", 0.1049, 0.8162, 0.6124], ["Ti", 0.5124, 0.4581, 0.5907], ["Ti", 0.5763, 0.6106, 0.8716], ["Ti", 0.1068, 0.4712, 0.849], ["Hf", 0.6121, 0.0689, 0.8998], ["O", 0.9696, 0.8085, 0.7759], ["O", 0.8595, 0.3549, 0.9841], ["O", 0.5387, 0.552, 0.7333], ["O", 0.4942, 0.2851, 0.7731], ["O", 0.554, 0.0421, 0.8346], ["O", 0.8139, 0.5738, 0.9532], ["Hf", 0.0974, 0.1274, 0.9147], ["O", 0.8023, 0.4299, 0.7227], ["Ti", 0.7545, 0.2786, 0.7119]]}, "structure_after_r2scan": {"lattice_angstrom": [[11.814, 0.0, 0.0], [0.0, 11.814, 0.0], [0.0, 0.0, 30.632]], "sites_fractional": [["Ga", 0.9805, 0.9696, 0.479], ["Ga", 0.265, 0.2938, 0.4735], ["Ga", 0.9312, 0.5391, 0.5212], ["Ga", 0.2659, 0.7714, 0.4875], ["Ga", 0.5135, 0.0333, 0.485], ["Ga", 0.7256, 0.2398, 0.4838], ["Ga", 0.4982, 0.4721, 0.4869], ["Ga", 0.7503, 0.7699, 0.4609], ["As", 0.1208, 0.3982, 0.4324], ["Sb", 0.3617, 0.123, 0.434], ["As", 0.1265, 0.8674, 0.4359], ["Sb", 0.3769, 0.6209, 0.4404], ["As", 0.6248, 0.3736, 0.4337], ["Sb", 0.8809, 0.1344, 0.4368], ["As", 0.6089, 0.8916, 0.4311], ["Sb", 0.8802, 0.6038, 0.4375], ["Ga", 0.0196, 0.2586, 0.3871], ["Ga", 0.2344, 0.995, 0.3854], ["Ga", 0.0109, 0.742, 0.3879], ["Ga", 0.243, 0.5046, 0.3851], ["Ga", 0.5056, 0.2465, 0.3867], ["Ga", 0.7457, 0.0092, 0.3866], ["Ga", 0.502, 0.7463, 0.387], ["Ga", 0.7378, 0.4945, 0.3857], ["As", 0.125, 0.125, 0.3374], ["Sb", 0.375, 0.375, 0.3374], ["As", 0.125, 0.625, 0.3374], ["Sb", 0.375, 0.875, 0.3374], ["As", 0.625, 0.125, 0.3374], ["Sb", 0.875, 0.375, 0.3374], ["As", 0.625, 0.625, 0.3374], ["Sb", 0.875, 0.875, 0.3374], ["Ga", 0.0087, 0.0, 0.2892], ["Ga", 0.2413, 0.25, 0.2892], ["Ga", 0.0087, 0.5, 0.2892], ["Ga", 0.2413, 0.75, 0.2892], ["Ga", 0.5087, 0.0, 0.2892], ["Ga", 0.7413, 0.25, 0.2892], ["Ga", 0.5087, 0.5, 0.2892], ["Ga", 0.7413, 0.75, 0.2892], ["As", 0.125, 0.375, 0.241], ["Sb", 0.375, 0.125, 0.241], ["As", 0.125, 0.875, 0.241], ["Sb", 0.375, 0.625, 0.241], ["As", 0.625, 0.375, 0.241], ["Sb", 0.875, 0.125, 0.241], ["As", 0.625, 0.875, 0.241], ["Sb", 0.875, 0.625, 0.241], ["Ga", 0.0087, 0.25, 0.1928], ["Ga", 0.2413, 0.0, 0.1928], ["Ga", 0.0087, 0.75, 0.1928], ["Ga", 0.2413, 0.5, 0.1928], ["Ga", 0.5087, 0.25, 0.1928], ["Ga", 0.7413, 0.0, 0.1928], ["Ga", 0.5087, 0.75, 0.1928], ["Ga", 0.7413, 0.5, 0.1928], ["As", 0.125, 0.125, 0.1446], ["Sb", 0.375, 0.375, 0.1446], ["As", 0.125, 0.625, 0.1446], ["Sb", 0.375, 0.875, 0.1446], ["As", 0.625, 0.125, 0.1446], ["Sb", 0.875, 0.375, 0.1446], ["As", 0.625, 0.625, 0.1446], ["Sb", 0.875, 0.875, 0.1446], ["Ga", 0.0074, 0.0004, 0.0952], ["Ga", 0.2453, 0.2448, 0.0946], ["Ga", 0.0087, 0.5045, 0.0973], ["Ga", 0.242, 0.7467, 0.0951], ["Ga", 0.5048, 0.0073, 0.0951], ["Ga", 0.7396, 0.2466, 0.0957], ["Ga", 0.5108, 0.5034, 0.097], ["Ga", 0.7377, 0.7513, 0.0966], ["As", 0.1201, 0.3722, 0.0496], ["Sb", 0.3783, 0.1296, 0.0391], ["As", 0.1225, 0.8723, 0.0461], ["Sb", 0.3794, 0.623, 0.0465], ["As", 0.6313, 0.387, 0.049], ["Sb", 0.8576, 0.1069, 0.046], ["As", 0.6195, 0.8756, 0.0499], ["Sb", 0.8806, 0.6337, 0.0482], ["Ga", 0.9693, 0.2726, 0.0101], ["Ga", 0.2559, 0.9704, 0.9976], ["Ga", 0.026, 0.7319, 0.9956], ["Ga", 0.2302, 0.5036, 0.0044], ["Ga", 0.5242, 0.2693, 0.9978], ["Ga", 0.7268, 0.9738, 0.9888], ["Ga", 0.4781, 0.7848, 0.0016], ["Ga", 0.7788, 0.4833, 0.0013], ["O", 0.9826, 0.206, 0.9554], ["O", 0.79, 0.2796, 0.5353], ["O", 0.3343, 0.1621, 0.8076], ["O", 0.7679, 0.2719, 0.6496], ["O", 0.5083, 0.8734, 0.8852], ["O", 0.2237, 0.3688, 0.8514], ["O", 0.4471, 0.332, 0.9498], ["O", 0.8569, 0.5917, 0.766], ["O", 0.7761, 0.0709, 0.936], ["O", 0.561, 0.752, 0.587], ["Ti", 0.8608, 0.5099, 0.9041], ["Ti", 0.361, 0.3215, 0.8128], ["O", 0.1318, 0.3847, 0.7562], ["O", 0.2162, 0.9071, 0.681], ["Ti", 0.8499, 0.9441, 0.9071], ["O", 0.0251, 0.5353, 0.7141], ["O", 0.6616, 0.1548, 0.7402], ["O", 0.2896, 0.7054, 0.6505], ["Hf", 0.7827, 0.0224, 0.7396], ["Hf", 0.2886, 0.2394, 0.6414], ["Hf", 0.9488, 0.2044, 0.6511], ["N", 0.2481, 0.7725, 0.9094], ["O", 0.2013, 0.9927, 0.9369], ["O", 0.2864, 0.504, 0.7012], ["O", 0.3964, 0.3758, 0.6497], ["O", 0.6151, 0.5586, 0.8128], ["O", 0.7723, 0.3815, 0.8977], ["O", 0.373, 0.0961, 0.6519], ["Ti", 0.1557, 0.7724, 0.6688], ["O", 0.3039, 0.6736, 0.7799], ["O", 0.107, 0.1656, 0.7701], ["Hf", 0.2877, 0.529, 0.6381], ["Ti", 0.3634, 0.9678, 0.6818], ["O", 0.8659, 0.2655, 0.7668], ["O", 0.32, 0.4824, 0.5722], ["Hf", 0.3584, 0.9374, 0.9088], ["O", 0.2943, 0.2709, 0.712], ["O", 0.4208, 0.643, 0.8478], ["O", 0.7332, 0.7263, 0.5199], ["Ti", 0.3514, 0.9601, 0.5663], ["O", 0.2532, 0.4874, 0.9432], ["O", 0.173, 0.293, 0.5229], ["O", 0.651, 0.4917, 0.618], ["O", 0.6614, 0.207, 0.8758], ["O", 0.4857, 0.8574, 0.6908], ["O", 0.7266, 0.7789, 0.786], ["Hf", 0.6025, 0.8676, 0.825], ["Ti", 0.4495, 0.601, 0.7829], ["O", 0.2072, 0.2283, 0.9285], ["O", 0.1268, 0.1888, 0.6658], ["Hf", 0.968, 0.1844, 0.812], ["N", 0.6613, 0.7265, 0.8674], ["N", 0.7962, 0.7697, 0.604], ["O", 0.847, 0.8805, 0.4834], ["O", 0.9245, 0.1788, 0.8773], ["O", 0.3384, 0.2482, 0.579], ["O", 0.8973, 0.0308, 0.7888], ["O", 0.2089, 0.7042, 0.5388], ["O", 0.3044, 0.9243, 0.8438], ["O", 0.8418, 0.5682, 0.658], ["Ti", 0.0985, 0.6746, 0.5733], ["Hf", 0.3051, 0.3487, 0.9125], ["O", 0.7151, 0.945, 0.87], ["N", 0.0334, 0.7384, 0.9326], ["O", 0.2141, 0.0242, 0.5769], ["Ti", 0.1702, 0.642, 0.9248], ["O", 0.9921, 0.3589, 0.8222], ["N", 0.5709, 0.3115, 0.5758], ["O", 0.9929, 0.9778, 0.9323], ["O", 0.5989, 0.357, 0.6979], ["O", 0.1103, 0.5956, 0.63], ["O", 0.9689, 0.6939, 0.5396], ["O", 0.6457, 0.2466, 0.9578], ["N", 0.9963, 0.9457, 0.5402], ["Ti", 0.0852, 0.8581, 0.9022], ["O", 0.513, 0.762, 0.7803], ["Ti", 0.8059, 0.7433, 0.6606], ["Hf", 0.6171, 0.8059, 0.728], ["Hf", 0.7567, 0.3595, 0.588], ["O", 0.3972, 0.0265, 0.7361], ["O", 0.7641, 0.8823, 0.7016], ["Hf", 0.433, 0.3919, 0.7185], ["O", 0.8459, 0.5924, 0.8551], ["O", 0.9774, 0.0659, 0.6177], ["O", 0.7874, 0.8483, 0.9485], ["Hf", 0.8225, 0.2361, 0.9279], ["Ti", 0.4707, 0.2303, 0.5444], ["N", 0.5519, 0.5328, 0.5403], ["Ti", 0.2187, 0.0446, 0.8103], ["O", 0.9354, 0.8851, 0.8635], ["Ti", 0.6374, 0.8103, 0.9217], ["O", 0.8549, 0.1287, 0.6983], ["N", 0.3575, 0.4617, 0.7807], ["O", 0.9618, 0.7544, 0.6843], ["O", 0.0179, 0.4787, 0.9008], ["Ti", 0.0154, 0.9094, 0.8083], ["O", 0.5941, 0.1638, 0.4995], ["O", 0.3885, 0.8887, 0.6176], ["O", 0.4096, 0.3399, 0.5015], ["O", 0.9938, 0.3348, 0.6963], ["O", 0.1446, 0.9427, 0.7766], ["O", 0.4324, 0.0866, 0.9106], ["Hf", 0.6745, 0.5162, 0.6843], ["Hf", 0.2004, 0.5477, 0.754], ["O", 0.1413, 0.7048, 0.7253], ["O", 0.4534, 0.576, 0.6314], ["Ti", 0.1907, 0.3982, 0.5625], ["Hf", 0.5851, 0.3387, 0.9051], ["Hf", 0.9889, 0.4786, 0.6526], ["O", 0.6254, 0.9596, 0.7636], ["O", 0.5824, 0.5042, 0.9095], ["Hf", 0.9454, 0.4252, 0.7596], ["N", 0.0996, 0.0649, 0.8478], ["O", 0.4588, 0.0598, 0.545], ["Hf", 0.8671, 0.8256, 0.5468], ["Hf", 0.5049, 0.1087, 0.7733], ["O", 0.8125, 0.5119, 0.5592], ["O", 0.9331, 0.3511, 0.6123], ["O", 0.1445, 0.6277, 0.9888], ["O", 0.3759, 0.884, 0.975], ["O", 0.3479, 0.8772, 0.5176], ["Ti", 0.7561, 0.6412, 0.8109], ["Ti", 0.9822, 0.6889, 0.7369], ["O", 0.557, 0.7209, 0.9552], ["O", 0.5997, 0.9575, 0.9519], ["O", 0.4409, 0.3373, 0.8643], ["N", 0.6525, 0.6915, 0.6784], ["O", 0.1884, 0.5959, 0.8651], ["Ti", 0.0736, 0.9701, 0.5899], ["O", 0.0639, 0.5546, 0.7973], ["O", 0.072, 0.5073, 0.5505], ["O", 0.1091, 0.805, 0.8421], ["Hf", 0.2677, 0.7436, 0.8415], ["O", 0.1718, 0.3847, 0.6241], ["Hf", 0.4725, 0.7458, 0.6386], ["Ti", 0.1417, 0.2558, 0.7238], ["Hf", 0.6747, 0.6385, 0.57], ["O", 0.0904, 0.8129, 0.6102], ["Ti", 0.4978, 0.4543, 0.588], ["Ti", 0.5617, 0.6064, 0.8681], ["Ti", 0.0929, 0.4661, 0.8483], ["Hf", 0.5953, 0.0615, 0.8958], ["O", 0.9533, 0.8059, 0.7728], ["O", 0.8562, 0.3566, 0.9809], ["O", 0.5197, 0.5491, 0.7294], ["O", 0.4784, 0.2812, 0.7695], ["O", 0.5391, 0.037, 0.8307], ["O", 0.7988, 0.5707, 0.951], ["Hf", 0.0825, 0.1212, 0.9133], ["O", 0.7889, 0.4239, 0.721], ["Ti", 0.7412, 0.2733, 0.7103]]}, "definitions": "The barrier for holes is the channel's valence edge less the insulator's, and that for electrons is the insulator's conduction edge less the channel's. By our own rule, the glass's valence edge passes over one filled level for every 20 anions, which in oxides usually puts it 0.2 to 0.7 eV under the highest, and with nitrogen can put it further. Its conduction edge passes over up to as many empty levels that are spread over fewer than ten atoms.", "run_times": ["r²SCAN and HSE06 on the channel's crystal in our DFT code (8 atoms): 91 s on 16 vCPUs (AMD EPYC).", "melt, quench and vibrations of the glass with PET-MAD, 6 runs (99 atoms): 1,106 to 1,254 s each on 4 vCPUs (Intel Xeon).", "r²SCAN relaxation of the glass in our DFT code, 6 runs (99 atoms): 275 to 883 s each on 16 vCPUs (AMD EPYC, Intel Xeon).", "levels of the glass in our DFT code, once with HSE06 and twice with dielectric-dependent PBE0, 6 runs (99 atoms): 352 to 771 s each on 16 vCPUs (AMD EPYC).", "melt and quench of the insulator on the channel with PET-MAD, 10 runs (239 atoms): 547 to 1,084 s each on 16 vCPUs (AMD EPYC, Intel Xeon).", "r²SCAN relaxation of the stack in our DFT code, 10 runs (239 atoms): 339 to 561 s each on 16 vCPUs (AMD EPYC, Intel Xeon)."]}